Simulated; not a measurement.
{"formula": "Tl3Nd2PmSe6", "space_group": "C2/m", "property": "refractive index and optical absorption", "method": {"name": "r²SCAN+rVV10 by independent particles, moved to HSE06's gap, without excitons, local fields, phonons or spin–orbit coupling", "program": "our DFT code", "known_error": "We have no test with 4f electrons held in the core, and in our tests on 54 other crystals with direct gaps over 1.2 eV, it missed the refractive index measured below the gap by 3% on average."}, "notes": ["If p, d or f levels of Tl form a band edge, spin–orbit coupling mixes them, which can brighten a weak or forbidden transition, though not one that parity forbids, and can shrink the spread between polarisations. The 4f electrons of Nd and Pm are held in the core, so every transition from or to them is missing, and the real crystal can absorb light below these onsets.", "The onsets share the error of HSE06's gap. In our tests on six semiconductors with 4f electrons in the core, HSE06's gap was narrower than the measured one, mostly an edge of absorption, by 0.35 eV on average and by up to 0.6.", "Coordinates of k are in the reciprocal axes of the conventional cell.", "The remaining notes are on the crystal's structure and ground state.", "Nd and Pm are calculated as trivalent, with their 4f electrons held in the core, so those moments and levels are left out. Their PAW files are pslibrary's, regenerated with an added f projector that was set by agreement with VASP.", "The gap in r²SCAN+rVV10 is typically 20 to 30% too narrow, by our tests.", "The ground state's values with spin–orbit coupling are our DFT code's without it, plus the changes that VASP finds in r²SCAN, since our DFT code can't add it with our PAW files that hold 4f electrons in the core."], "caution": "Some of these results are doubtful; see the notes after them.", "values": {"refractive_index_at_long_wavelengths": 2.74, "electronic_permittivity": 7.49, "refractive_index_at_589_nm": 3.01, "refractive_index_at_589_nm_by_polarisation": {"along b": 2.99, "along a": 2.99, "perpendicular to the ab plane": 3.05}, "birefringence_at_long_wavelengths": 0.041, "birefringence_at_589_nm": 0.053, "abbe_number": null, "onset_of_direct_absorption_at_1_per_μm_eV": 2.63, "onset_above_band_gap_eV": 0.98, "onset_of_direct_absorption_at_10_per_μm_eV": 3.4, "direct_absorption_at_589_nm_per_μm": 0, "efficiency_of_an_ideal_solar_cell_0.5_μm_thick_by_direct_absorption_percent": 5.7}, "structure": {"cell": {"a": 7.39, "b": 12.8, "c": 8.055, "beta": 107.81}, "sites": [["Tl", "2a", 0, 0, 0], ["Tl", "4g", 0, 0.333, 0], ["Nd", "4h", 0, 0.1666, 0.5], ["Pm", "2d", 0, 0.5, 0.5], ["Se", "4i", 0.2396, 0, 0.7134], ["Se", "8j", 0.2368, 0.3342, 0.7129]], "relaxed_in": "r²SCAN+rVV10", "starting_structure": "a calculated one from the Alexandria database"}, "ground_state": {"method": "r²SCAN+rVV10", "program": "our DFT code", "energy_above_hull_meV_per_atom": 0, "magnetic_order_without_4f_moments": "none"}, "notes_on_the_results": {"notes": ["Every transition is moved up by 0.31 eV, which makes the least direct gap 2.39 eV, as in HSE06. The band gap in HSE06 is 1.65 eV, and without phonons nothing is absorbed between the two.", "The transition across r²SCAN+rVV10's least direct gap, at a point near k = (0, 0.11, 0.5), is forbidden or nearly so: its Kane energy 2|p|²/m is under 0.01 eV. The first transition at that point whose mean Kane energy is 1 eV or more lies 1.12 eV higher.", "Some polarisation reaches 1 per μm at 2.59 eV, and at 2.73 eV all of them do, a spread of 0.13 eV. The first polarisation lies perpendicular to the ab plane and the last along b, 90° apart.", "Up to 9 eV, the mean ε₂, smoothed by 0.1 eV, has peaks of 13 at 3.8 eV, 15 at 5.0 eV and 3.3 at 8.2 eV.", "The mean index rises by 0.2907 from 656 to 486 nm, for an Abbe number of 6.9, which doesn't count, since the crystal absorbs at or near those wavelengths.", "Sunlight (AM1.5G) offers 24.2 mA/cm² above the band gap of 1.65 eV, of which a film 500 nm thick on a mirror, with no reflection at its front, absorbs 4.7 by direct transitions. With only the radiative loss of a perfect absorber with that gap, a film's efficiency would be 5.7%. With so indirect a gap a real film also absorbs with a phonon's help, as silicon does, and could be far more efficient.", "Spin–orbit coupling, which is left out, narrows the least direct gap by an estimated 0.18 eV, and may move the onsets by as much."]}, "run_times": {"this_property": ["Our DFT code, HSE06 single point with band energies (12 atoms, 45 k-points, bands at 8 k-points): 9.6 min on 16 vCPUs (Intel Xeon).", "Our DFT code, r²SCAN+rVV10 single point with independent-particle optics (12 atoms, 48 k-points, 163 bands, k·p interpolation between the k-points): 2.5 min on 4 vCPUs (Intel Xeon).", "Our DFT code, r²SCAN+rVV10 single point with independent-particle optics (12 atoms, 48 k-points, 1 k-point for the optics, 38 empty bands): 59 s on 4 vCPUs (Intel Xeon).", "Together these used 2.8 vCPU-hours."]}}